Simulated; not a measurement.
{"formula": "CaZnO2", "space_group": "Pnma", "property": "band gap under pressure", "method": {"name": "r²SCAN, from cells of slightly less and more volume with the shape and atoms relaxed, at 0 K", "program": "dft", "known_error": "In our tests of r²SCAN on nine mostly stiff crystals without moments, the gap's dE/d ln V was on average 1.0 eV from the measured one and its dE/dP 7 meV per GPa, though a soft crystal's error per GPa can be many times that."}, "notes": ["The remaining notes are on the crystal's structure and ground state.", "The gap in r²SCAN is typically 20 to 30% too narrow, by our tests."], "caution": "Some of these results are doubtful; see the notes after them.", "structure": {"cell": {"a": 5.58, "b": 3.183, "c": 10.709}, "sites": [["Ca", "4c", 0.1255, 0.25, 0.1417], ["Zn", "4c", 0.3705, 0.25, 0.8887], ["O", "4c", 0.1081, 0.25, 0.7446], ["O", "4c", 0.2471, 0.25, 0.4803]], "relaxed_in": "r²SCAN", "starting_structure": "a calculated one from the Alexandria database"}, "values": {"gap_slope_with_pressure_meV_per_GPa": -14.9, "gap_slope_with_log_volume_eV": 1.58, "least_direct_gap_slope_with_log_volume_eV": 0.78, "hydrostatic_bulk_modulus_GPa": 106}, "ground_state": {"method": "r²SCAN", "program": "dft", "energy_above_hull_meV_per_atom": 34, "band_gap_eV": 2.69, "magnetic_order": "none"}, "notes_on_the_results": {"notes": ["With 2% less and more volume (steps of 0.02 in ln V), and the shape and atoms relaxed, the pressure changes by +2.34 and −1.91 GPa, which is a bulk modulus of 106 GPa. Each 1% of volume changes a by 0.48%, b by 0.22% and c by 0.31%.", "The r²SCAN gap changes by −28 meV when squeezed and by +35 meV when stretched, so dE/d ln V is 1.58 eV and dE/dP is −14.9 meV per GPa.", "The least direct gap changes by −14 meV when squeezed and by +18 meV when stretched, so its dE/d ln V is 0.78 eV and its dE/dP is −7.3 meV per GPa.", "A slope of under 1 eV in the volume is within the method's error, so even its sign is unsure."]}, "run_times": {"this_property": ["r²SCAN relaxation in a fixed cell, 6 runs (16 atoms, 216 k-points): from 10 s (2 steps) to 16 s (5 steps) on 16 vCPUs (AMD EPYC), summing to 83 s.", "r²SCAN single point with band energies, 2 runs (16 atoms, 60 k-points, bands at 32 k-points): 9 to 11 s each on 4 vCPUs (AMD EPYC).", "r²SCAN single point with band energies (16 atoms, 60 k-points, bands at 88 k-points): 8 s on 16 vCPUs (AMD EPYC).", "Together these used 26 vCPU-minutes."]}}